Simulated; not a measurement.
{"material": "amorphous Zn₇₁In₂₉ oxide", "family": "amorphous oxide semiconductors", "design": {"base": "Zn", "second": "In", "second_percent": 29, "third": null, "third_percent": 0, "fourth": null, "fourth_percent": 0}, "nominal_atomic_percent": {"In": 13.52, "O": 53.38, "Zn": 33.1}, "method": "One cell of this glass, which learned potentials quenched from the melt and DFT then relaxed. One cell's values scatter about the glass's. Springs kept the hot anions from pairing. So fast a quench leaves more disorder than a real glass has, and the composition may really crystallise or unmix. VASP then calculated the cells in r²SCAN+rVV10 at one k-point, without spin. A learned potential proposes how the ions follow a strain or a field, and directions in which it slides are pinned. That can leave one cell's modulus a fifth too high. The moduli are Voigt's averages, an upper bound. Neighbours are counted within 1.32 times the cation's usual distance to its three nearest anions, and their means are over the cations. The mean bond length averages each kind of bond's median. The formation energy is from the elements' crystals and molecules, with no correction. The electrons' responses are plain r²SCAN's. The spectrum is of independent electrons on a finer mesh, with the empty bands raised by HSE06's shift. Tauc's line is fitted where α is 30,000 to 200,000 per cm, and no gap is given where it ends well below the cells' lowest transitions. The index is at 633 nm, from ε∞ in a finite field, with that spectrum's dispersion.", "check_against_measurements": {"summary": "Against measurements on dense films and bulk glasses of oxides and oxynitrides, this method's mean error, and its root-mean-square error in a change, were: density 1% low and 5% (45 cases); Young's modulus 18% low and 21% (29 cases); index 1% high and 3% (34 cases); dielectric constant κ 3% low and 37% (76 cases); Tauc gap 13% low and 23% (31 cases, and 1 with no value). Over amorphous materials of all sorts, they were 1% high and 2% for 50 bond lengths, and 1% high and 13% for 53 coordination numbers. No formation energy or thermal conductivity was compared.", "properties": {"density": {"bar": "met", "least_change_taken_as_resolved": "12%"}, "Young's modulus": {"bar": "missed, with an error in a change of 21% (23% among films), against a bar of 11% and 64% for predicting no change", "least_change_taken_as_resolved": "26%"}, "refractive index": {"bar": "missed, with an error in a change of 4.1% among films, against a bar of 3.5% and 19% for predicting no change", "least_change_taken_as_resolved": "7%"}, "dielectric constant κ": {"bar": "missed, with an error in a change of 37% (45% among films), against a bar of 15% and 90% for predicting no change", "least_change_taken_as_resolved": "57%"}, "mean bond length": {"bar": "missed, with an error in a change of 2.7% among films, against a bar of 2% and 22% for predicting no change", "least_change_taken_as_resolved": "4%"}, "mean coordination number": {"bar": "missed, with an error in a change of 13% (15% among films), against a bar of 10% and 69% for predicting no change", "least_change_taken_as_resolved": "17%"}}}, "atoms_in_the_cell": {"In": 14, "O": 55, "Zn": 34}, "density_g_per_cm3": 6.166, "youngs_modulus_gpa": 104.145, "mean_coordination": 4.646, "mean_bond_length_angstrom": 2.056, "formation_energy_ev_per_atom": -1.614, "bulk_modulus_gpa": 92.859, "shear_modulus_gpa": 39.657, "failures": [], "structure_from_the_learned_potential": {"cubic_cell_side_angstrom": 10.877, "positions_angstrom": {"In": [[2.094, 3.295, 8.075], [8.481, 6.564, 5.174], [2.13, 7.936, 4.196], [4.236, 9.724, 5.957], [8.035, 3.584, 2.843], [9.54, 10.796, 10.084], [2.984, 4.29, 2.469], [1.681, 1.213, 5.383], [7.543, 0.646, 1.761], [9.798, 8.307, 1.94], [4.526, 1.314, 3.272], [4.153, 8.834, 9.234], [9.849, 9.986, 4.715], [5.444, 3.813, 0.189]], "O": [[2.533, 7.694, 10.215], [8.067, 2.723, 6.233], [1.035, 3.742, 1.766], [2.93, 1.544, 7.184], [3.93, 3.818, 9.333], [6.757, 4.027, 9.127], [0.318, 0.876, 3.714], [9.962, 3.732, 3.763], [9.342, 6.675, 3.28], [3.982, 7.681, 5.423], [6.776, 2.006, 3.341], [4.15, 2.662, 1.531], [3.088, 0.132, 1.905], [2.967, 2.533, 4.181], [5.175, 3.568, 6.492], [4.13, 0.086, 9.958], [7.161, 4.792, 1.323], [10.127, 5.313, 6.122], [5.801, 10.519, 2.616], [6.678, 7.638, 4.116], [8.677, 9.967, 2.877], [0.447, 8.927, 3.386], [7.349, 5.018, 4.173], [0.421, 2.506, 6.737], [4.416, 6.55, 8.319], [1.356, 4.795, 9.426], [1.604, 5.84, 3.636], [1.844, 1.959, 9.932], [5.173, 0.682, 5.317], [2.476, 4.777, 6.523], [9.255, 4.775, 9.937], [8.9, 10.293, 8.145], [0.221, 10.678, 6.214], [0.676, 10.407, 8.909], [7.912, 7.566, 1.151], [10.574, 6.461, 0.948], [2.648, 10.214, 4.672], [3.877, 5.326, 0.747], [6.714, 2.092, 0.224], [6.334, 1.098, 8.069], [7.521, 10.409, 10.779], [2.992, 9.577, 7.68], [9.129, 2.173, 1.482], [10.611, 9.592, 0.491], [1.454, 7.556, 6.265], [3.676, 7.985, 2.684], [4.42, 5.027, 3.761], [7.822, 10.469, 5.39], [5.1, 8.442, 0.175], [5.68, 9.16, 7.495], [10.647, 7.577, 8.835], [7.248, 5.878, 6.852], [7.547, 7.459, 9.059], [9.338, 1.859, 9.201], [9.402, 8.174, 6.136]], "Zn": [[10.724, 6.855, 7.058], [0.914, 8.745, 10.088], [3.117, 5.656, 9.768], [6.174, 7.321, 7.55], [4.91, 6.848, 3.923], [4.839, 1.705, 7.018], [6.97, 9.491, 3.852], [10.783, 2.345, 2.615], [10.791, 5.423, 2.652], [9.851, 3.377, 5.725], [8.625, 5.923, 0.469], [10.868, 6.01, 9.966], [8.539, 3.019, 10.632], [7.195, 10.383, 7.266], [7.966, 5.509, 8.678], [7.005, 8.505, 10.659], [1.138, 3.454, 10.819], [1.005, 5.204, 5.322], [1.112, 9.289, 7.217], [7.698, 2.48, 8.172], [3.121, 6.665, 6.864], [1.537, 10.494, 2.859], [10.402, 0.932, 7.685], [5.179, 4.614, 8.118], [2.463, 0.396, 8.777], [3.644, 7.209, 0.951], [3.78, 4.001, 5.245], [6.006, 0.669, 9.947], [7.107, 1.361, 5.148], [6.804, 4.22, 5.781], [8.958, 8.4, 8.101], [3.207, 1.348, 0.363], [4.414, 9.574, 1.671], [7.282, 6.453, 2.645]]}}, "structure_relaxed_by_dft": {"cubic_cell_side_angstrom": 10.825, "positions_angstrom": {"In": [[2.08, 3.265, 8.027], [8.43, 6.534, 5.13], [2.128, 7.908, 4.189], [4.214, 9.673, 5.94], [8.015, 3.56, 2.818], [9.533, 10.815, 10.083], [2.944, 4.25, 2.449], [1.664, 1.171, 5.348], [7.494, 0.641, 1.76], [9.745, 8.277, 1.945], [4.462, 1.284, 3.258], [4.132, 8.774, 9.19], [9.794, 9.932, 4.711], [5.412, 3.783, 0.196]], "O": [[2.518, 7.658, 10.196], [8.027, 2.701, 6.208], [1.001, 3.727, 1.72], [2.91, 1.513, 7.141], [3.937, 3.747, 9.284], [6.77, 4.021, 9.111], [0.28, 0.841, 3.706], [9.927, 3.712, 3.739], [9.307, 6.626, 3.252], [3.987, 7.629, 5.419], [6.74, 2.004, 3.326], [4.12, 2.637, 1.536], [3.025, 0.13, 1.858], [2.91, 2.519, 4.148], [5.144, 3.551, 6.468], [4.092, 0.072, 9.915], [7.168, 4.755, 1.272], [10.056, 5.276, 6.078], [5.749, 10.47, 2.602], [6.652, 7.593, 4.097], [8.617, 9.925, 2.868], [0.425, 8.858, 3.397], [7.302, 4.987, 4.128], [0.428, 2.49, 6.689], [4.405, 6.52, 8.311], [1.357, 4.804, 9.323], [1.625, 5.797, 3.598], [1.776, 1.981, 9.867], [5.136, 0.674, 5.29], [2.468, 4.742, 6.498], [9.298, 4.776, 9.862], [8.861, 10.295, 8.145], [0.238, 10.589, 6.208], [0.661, 10.378, 8.922], [7.88, 7.535, 1.139], [10.567, 6.485, 0.931], [2.657, 10.159, 4.615], [3.87, 5.282, 0.742], [6.663, 2.073, 0.244], [6.299, 1.103, 8.047], [7.513, 10.367, 10.731], [2.95, 9.485, 7.643], [9.102, 2.142, 1.454], [10.603, 9.629, 0.58], [1.434, 7.467, 6.217], [3.661, 7.954, 2.685], [4.424, 4.964, 3.717], [7.784, 10.414, 5.381], [5.087, 8.386, 0.173], [5.647, 9.115, 7.49], [10.66, 7.633, 8.753], [7.213, 5.835, 6.807], [7.549, 7.413, 9.011], [9.319, 1.908, 9.176], [9.345, 8.137, 6.108]], "Zn": [[10.653, 6.781, 7.035], [0.946, 8.765, 10.127], [3.118, 5.604, 9.724], [6.16, 7.282, 7.509], [4.891, 6.787, 3.91], [4.811, 1.697, 7.001], [6.909, 9.449, 3.844], [10.749, 2.316, 2.599], [10.754, 5.392, 2.624], [9.8, 3.346, 5.694], [8.618, 5.918, 0.427], [0.068, 6.079, 9.908], [8.463, 3.059, 10.592], [7.164, 10.342, 7.252], [7.995, 5.474, 8.596], [6.987, 8.477, 10.589], [0.951, 3.471, 10.7], [1.006, 5.179, 5.289], [1.053, 9.18, 7.256], [7.677, 2.468, 8.143], [3.11, 6.619, 6.849], [1.466, 10.415, 2.77], [10.331, 0.935, 7.632], [5.186, 4.594, 8.093], [2.443, 0.382, 8.732], [3.636, 7.155, 0.97], [3.755, 3.971, 5.211], [5.965, 0.65, 9.913], [7.061, 1.352, 5.124], [6.752, 4.183, 5.723], [8.928, 8.404, 8.064], [3.14, 1.38, 0.341], [4.371, 9.538, 1.631], [7.227, 6.409, 2.6]]}}, "run_times": ["melt and quench on the learned potential PET-MAD-S 1.6, 6 runs (103 atoms): 2,245 to 2,975 s each on 16 vCPUs (AMD EPYC, Intel Xeon).", "r²SCAN+rVV10 relaxation in VASP, 6 runs (103 atoms): 761 to 2,660 s each on 16 vCPUs (AMD EPYC, Intel Xeon).", "r²SCAN response to a field in VASP, 4 runs (103 atoms): 1,825 to 3,846 s each on 16 vCPUs (AMD EPYC, Intel Xeon).", "r²SCAN+rVV10 force constants in VASP, 4 runs (103 atoms): 1,741 to 3,863 s each on 16 vCPUs (AMD EPYC, Intel Xeon).", "r²SCAN+rVV10 elastic constants in VASP, 6 runs (103 atoms): 1,940 to 18,004 s each on 16 vCPUs (AMD EPYC).", "HSE06 levels in VASP, 4 runs (103 atoms): 259 to 407 s each on 16 vCPUs (AMD EPYC, Intel Xeon).", "r²SCAN optical spectrum in VASP, 4 runs (103 atoms): 1,417 to 1,812 s each on 16 vCPUs (AMD EPYC, Intel Xeon).", "r²SCAN response to a field in VASP (again, by damped steps, as the Born charges had missed their sum rule), 2 runs (103 atoms): 3,273 to 3,525 s each on 16 vCPUs (AMD EPYC, Intel Xeon)."]}